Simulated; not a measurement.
{"formula": "Ga5As3Se3", "space_group": "Pmm2", "property": "lattice thermal conductivity", "of": {"temperature_K": 300}, "method": {"name": "the phonons' Boltzmann equation with three-phonon, four-phonon and isotope scattering, and wave-like tunnelling between branches, on forces from r²SCAN+rVV10", "program": "The DFT code, phono3py 4.13 and FourPhonon 1.3, with our own scripts for the force constants", "known_error": "In our test of r²SCAN near 300 K on 44 crystals that are bonded in three dimensions, it lay typically 13% above single crystals' measured values and 50% above polycrystals', and one in ten was off by a factor of 2."}, "notes": ["The crystal is taken as perfectly ordered, and any mixing of its elements on one kind of site, as in a solid solution, would usually lower the conductivity, and greatly if their masses differ widely.", "The conductivity is a mean over directions, for the perfect lattice as it is at 0 K, whether or not that survives to this temperature.", "The force constants were fitted to the forces in 128 randomly displaced supercells, with Born charges found by perturbation theory with r²SCAN.", "The strongest bonds set the cubic forces' share, which says little of a loosely held atom.", "The carriers' medians are weighted by the heat that each mode carries, and that of the free path needn't be the product of the other two. These medians follow whichever modes still carry the heat, so more scattering can raise them.", "The carriers' speed along a direction is only its part that way, and the figures that name no direction are of the mean.", "Branches are counted from the lowest at each wavevector.", "The phonons' mesh has 825 wavevectors, and a listed mode's share of the heat is that of all its equivalent wavevectors together. The modes nearest Γ also stand for the longer waves that the mesh misses, so their shares, and those of the lowest frequencies, depend on the mesh.", "Tunnelling between branches is in the conductivity, and is left out of the shares of the heat and of the medians.", "The grains' walls are taken to scatter every phonon. The values by axis within one grain include tunnelling.", "An element's sites are numbered in the order in which the structure lists them.", "Wavevectors q are in the reciprocal axes of the conventional cell."], "caution": "The crystal's structure or ground state is in some doubt; see the notes after the results.", "values": {"conductivity_W_per_m_K": 9.9, "conductivity_by_axis_W_per_m_K": {"a": 15, "b": 6.4, "c": 8.6}, "isotopically_pure_conductivity_W_per_m_K": 10, "conductivity_in_100_nm_grains_W_per_m_K": 5.4, "conductivity_by_axis_within_one_100_nm_grain_W_per_m_K": {"a": 8.6, "b": 3.1, "c": 4.3}, "frequency_below_which_heat_is_carried_in_100_nm_grains_cm-1": {"50%": 65, "90%": 139}, "percent_of_heat_by_the_lowest_three_branches_in_100_nm_grains": 46, "lattice_thermal_diffusivity_mm2_per_s": 6.0, "isochoric_heat_capacity_MJ_per_m3_K": 1.64, "heat_carriers": {"median_free_path_nm": 88, "median_speed_km_per_s": 2.0, "median_lifetime_ps": 42, "percent_of_heat_capacity_that_carries_half_the_heat": 1.7}, "heat_carriers_along_the_best_direction": {"median_speed_km_per_s": 1.6, "median_lifetime_ps": 32, "percent_of_heat_capacity_that_carries_half_the_heat": 1.8}, "heat_carriers_along_the_worst_direction": {"median_speed_km_per_s": 1.4, "median_lifetime_ps": 54, "percent_of_heat_capacity_that_carries_half_the_heat": 0.53}, "frequency_below_which_heat_is_carried_cm-1": {"50%": 48, "90%": 103}, "percent_of_heat_by_frequency_cm-1": {"0 to 20": 11, "20 to 40": 30, "40 to 60": 22, "60 to 80": 16, "80 to 100": 9, "100 to 120": 4, "120 to 140": 2, "140 to 160": 2, "over 160": 4}, "percent_of_heat_by_branch": {"1": 26, "2": 22, "3": 17, "4": 6, "5": 3, "6": 3, "7 to 33": 24}, "modes_that_carry_the_most_heat": [{"branch": 3, "at": "q = (0, 0, 1/11)", "equivalent_wavevectors": 2, "frequency_cm-1": 22, "speed_km_per_s": 4.0, "lifetime_ps": 200, "percent_of_heat": 2.2}, {"branch": 3, "at": "q = (1/15, 1/5, 0)", "equivalent_wavevectors": 4, "frequency_cm-1": 31, "speed_km_per_s": 3.8, "lifetime_ps": 110, "percent_of_heat": 2.0}, {"branch": 1, "at": "q = (1/15, 1/5, 1/11)", "equivalent_wavevectors": 8, "frequency_cm-1": 20, "speed_km_per_s": 2.2, "lifetime_ps": 170, "percent_of_heat": 1.8}, {"branch": 3, "at": "q = (0, 1/5, 0)", "equivalent_wavevectors": 2, "frequency_cm-1": 26, "speed_km_per_s": 4.3, "lifetime_ps": 120, "percent_of_heat": 1.8}, {"branch": 3, "at": "q = (1/15, 1/5, 1/11)", "equivalent_wavevectors": 8, "frequency_cm-1": 40, "speed_km_per_s": 3.7, "lifetime_ps": 51, "percent_of_heat": 1.6}, {"branch": 3, "at": "q = (1/15, 0, 0)", "equivalent_wavevectors": 2, "frequency_cm-1": 27, "speed_km_per_s": 4.5, "lifetime_ps": 100, "percent_of_heat": 1.5}, {"branch": 2, "at": "q = (0, 1/5, 1/11)", "equivalent_wavevectors": 4, "frequency_cm-1": 18, "speed_km_per_s": 2.3, "lifetime_ps": 230, "percent_of_heat": 1.5}, {"branch": 2, "at": "q = (1/15, 2/5, 0)", "equivalent_wavevectors": 4, "frequency_cm-1": 31, "speed_km_per_s": 3.4, "lifetime_ps": 110, "percent_of_heat": 1.2}], "heat_capacity_weighted_anharmonic_linewidth_percent_of_frequency": 0.72, "cubic_forces_at_classical_thermal_displacements_percent_of_harmonic": 17, "four_phonon_percent_of_heat_carrying_phonons_scattering": 14, "tunnelling_percent_of_conductivity": 1}, "structure": {"cell": {"a": 3.932, "b": 11.768, "c": 5.62}, "sites": [["Ga", "1a", 0, 0, 0], ["Ga", "2g", 0, 0.3419, 0.0079], ["Ga", "2h", 0.5, 0.1695, 0.5033], ["As", "1c", 0.5, 0, 0.2541], ["As", "2g", 0, 0.1718, 0.7573], ["Se", "1b", 0, 0.5, 0.7553], ["Se", "2h", 0.5, 0.3454, 0.2768]], "relaxed_in": "r²SCAN+rVV10", "starting_structure": "a calculated one, made by putting other elements into a structure from the Materials Project or the Crystallography Open Database and relaxing it with the learned potential PET-OMat"}, "ground_state": {"method": "r²SCAN+rVV10", "program": "dft", "energy_above_hull_meV_per_atom": 7, "magnetic_order": "none"}, "notes_on_the_results": {"notes": ["The conductivity would be 20% higher without four-phonon scattering, and 2% lower in the relaxation-time approximation.", "Our own correction for the longest sound waves, which phono3py's mesh samples poorly, gives 10% of the conductivity.", "By the fitted force constants, the lowest optical mode at Γ is 46 cm⁻¹, moving the atoms mostly along a, with 49% of its kinetic energy on Ga (31% on Ga2 and 18% on Ga3), 32% on Se (32% on Se2) and 19% on As (19% on As2); and the lowest mode of the waves that double the cell, at q = (0, 1/2, 0), is 19 cm⁻¹, moving the atoms mostly along a, with 48% of its kinetic energy on Ga (21% on Ga3 and 15% on Ga2), 35% on As (23% on As2 and 12% on As1) and 17% on Se (17% on Se2). Under 40 cm⁻¹ the fit can be off by tens of cm⁻¹, and can hide a weak instability. A mode can be low because its atoms are heavy, so these shares needn't show which atom is held most loosely.", "A separate calculation of its harmonic spectrum, by frozen waves, found no imaginary mode at its own wavevectors.", "The remaining notes are on the crystal's structure and ground state.", "At its size, the gap in r²SCAN+rVV10 is typically 20 to 40% too narrow, by our tests, and can be under half the real one."]}, "run_times": {"this_property": ["Drawing of randomly displaced supercells: 1 s on 4 vCPUs (AMD EPYC).", "r²SCAN+rVV10 single point, 132 runs: from 7 s (33 atoms, 12 k-points) to 41 s (55 atoms, 16 k-points) on 16 vCPUs, summing to 35 min.", "r²SCAN DFPT permittivity and Born charges with their ground state (11 atoms, 100 k-points, further k-points of its own for the field's response): 2.4 min on 4 vCPUs (AMD EPYC 9R45).", "phono3py and FourPhonon, phonon Boltzmann transport with three-phonon scattering and randomly sampled four-phonon processes, after a fit of force constants to given forces (11 atoms, 825 three-phonon q-points): 3.0 min on 16 vCPUs (AMD EPYC).", "Together these used 10 vCPU-hours."]}}